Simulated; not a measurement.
{"title": "SiCl₃* → SiCl₂* + Cl*, at the two atoms of one dimer (Ge–SiCl₃ and Ge–Cl) on Ge(001)-2×1", "sort": "decomposition of an adsorbed fragment", "process": "epitaxy on Ge from the vapour, or its doping, pretreatment or contamination", "equation": "SiCl₃* → SiCl₂* + Cl*", "surface": "Ge(001)-2×1: rows of dimers, eight to a cell. It is clean but for the reacting site. The site is the two atoms of one dimer (Ge and Ge), of which the first bears SiCl₃ and the second Cl. In the equation, * marks a group on the surface.", "series": [{"series": "decomposition of an adsorbed fragment, as the reaction changes (crystal: Ge; face: (001)-2×1; cover of the other sites: none; site: the two atoms of one dimer; other atom's group: Cl)", "what_changes": "the reaction", "here": "SiCl₃* → SiCl₂* + Cl*, at the two atoms of one dimer (Ge–SiCl₃ and Ge–Cl)"}, {"series": "decomposition of an adsorbed fragment, as the crystal changes (reaction: SiCl₃* → SiCl₂* + Cl*; face: (001)-2×1; cover of the other sites: none; site: the two atoms of one dimer; other atom's group: Cl)", "what_changes": "the crystal", "here": "Ge, at the two atoms of one dimer (Ge–SiCl₃ and Ge–Cl)"}, {"series": "decomposition of an adsorbed fragment, as the site changes (reaction: SiCl₃* → SiCl₂* + Cl*; crystal: Ge; face: (001)-2×1; cover of the other sites: none; other atom's group: Cl)", "what_changes": "the site", "here": "at the two atoms of one dimer (Ge–SiCl₃ and Ge–Cl)"}], "method": {"slab": "The slab has 7 atomic layers, and was built at the bulk's r²SCAN+rVV10 lattice constants. Its lowest two layers are held, as is the underside's ending of H. The top's reconstruction and cover were chosen, and weren't tested against others. For this record DFT relaxed all but the 64 held atoms of the slab's 149 (Ge₁₁₂SiH₃₂Cl₄), in a periodic cell of 16.00 by 16.00 Å at 90° (2.56 nm²) that is 25 Å high.", "dft": "Plane-wave PAW DFT in our DFT code, with a cutoff of 510 eV (around which the plane waves fade out), the single k-point (0.25, 0.25), Gaussian smearing of 0.02 eV and a dipole correction. Structures were converged on r²SCAN+rVV10's own forces, to 0.03 eV/Å unless a doubt says otherwise, by our optimiser, in which a learned potential only chooses the next point. Each energy is then a single point with a search for lower electronic states, magnetic ones included. The values in HSE06-D3(BJ), rev-vdW-DF2 and RPBE are such single points on r²SCAN+rVV10's structures, and not those methods' own minima or saddles. RPBE has no dispersion term, so can put a state that dispersion binds, as it does a large adsorbed molecule, far too high.", "search": "Paths were searched with the potential PET-MAD (PET-MAD-S 1.6, learned from r²SCAN without spin), with D3(BJ) added. From 7 choices of reacting atoms it relaxed 98 poses with the bonds half made, tried to climb from 9 of them to saddles, and drove the bonds from 10 other starts, and found 9 paths, repeats included. The choices were of these sorts: the group's Cl moves to a surface Ge atom that is two bonds from its site, and its Si atom bonds to a surface Ge atom that is bonded to its site; the group's Cl moves to a surface Ge atom that is two bonds from its site, and its Si atom bonds to a surface Ge atom that is two bonds from its site; the group's Cl moves to a surface Ge atom that is three or more bonds from its site, and its Si atom bonds to a surface Ge atom that is bonded to its site; the group's Cl moves to a surface Ge atom that is three or more bonds from its site, and its Si atom bonds to a surface Ge atom that is two bonds from its site. 4 of the lowest paths were then tried in DFT. The record gives one that runs downhill from the gas if there is one, and otherwise the lowest, preferring those without side reactions. Each saddle has a negative curvature in DFT, and was followed down on both sides. A lower path, or another reaction altogether, may exist.", "zero_point_terms": "They are harmonic, from the vibrations of 13 atoms at and around the reacting bonds, with all the others held. Each is for r²SCAN+rVV10's own states, and needn't suit a method whose value is between others.", "warnings": "The optimiser's points go through the program's interface for dynamics, which can warn of a trajectory's energy whenever the search jumps to an unrelated structure. A real change of electronic state at a given structure shows against its single point, and is then listed as a doubt."}, "known_errors": ["This sort of step missed our check against measurements. Against a barrier that we estimated from the measured lifetime of SiH₃ on Si(001) and an assumed prefactor, with zero-point terms added and the lowest of our mechanisms, r²SCAN+rVV10 was 0.34 eV too low (36% of its size). On the same structures the error was 0.34 eV (37%) in HSE06-D3(BJ), 0.53 eV (56%) in rev-vdW-DF2, 0.40 eV (43%) in RPBE.", "In 94 random steps of this kind, a second search with two to four times the tries found a path more than 0.1 eV lower, or one with no barrier, in 6, where barriers averaged 1.0 eV. Six slower ones hadn't ended, and neither search can find a mechanism that wasn't among its routes.", "On our structures, mostly of non-metals, VASP's single points repeated 133 of r²SCAN+rVV10's barriers to 0.008 eV on average (1% of their mean size), and 159 reaction energies to 0.012 eV (1%). A finer k-mesh moved such values by under 0.01 eV on average (under 1%), and by 0.17 eV at most.", "Energies are electronic ones, extrapolated to no smearing, with no zero-point, thermal or entropy terms and no spin–orbit coupling. They hold for this slab and coverage, and the slab's size wasn't varied for this case."], "doubts": ["Some of these results are doubtful; see the notes after them."], "reacting_bonds": {"site_and_mechanism": "the group's Cl moves to a surface Ge atom that is two bonds from its site, and its Si atom bonds to a surface Ge atom that is two bonds from its site", "bonds_to_form": ["Cl149–Ge15", "Si146–Ge7"], "bonds_to_break": ["Si146–Cl149"]}, "outcome": "Two saddles were found on the path.", "values": [{"quantity": "barrier", "definition": "The energy of saddle 1 less that of the surface before the step. It's the path's largest rise from a minimum to a later saddle. In HSE06-D3(BJ) and RPBE, another of the path's saddles or minima gives a larger value, which is the one given.", "eV": {"r²SCAN+rVV10": 1.21, "HSE06-D3(BJ)": 1.26, "rev-vdW-DF2": 1.06, "RPBE": 1.16}, "agreement": "The slab's 3 methods with dispersion span 0.20 eV, or 17% of r²SCAN+rVV10's value.", "zero_point_term_to_add_eV": {"r²SCAN+rVV10": -0.02}}, {"quantity": "reverse barrier", "definition": "The energy of saddle 1 less that of the path's end. It's the largest such rise on the way back from the path's end. In HSE06-D3(BJ) and RPBE, another of the path's saddles or minima gives a larger value, which is the one given.", "eV": {"r²SCAN+rVV10": 0.84, "HSE06-D3(BJ)": 0.77, "rev-vdW-DF2": 0.41, "RPBE": 0.52}, "agreement": "The slab's 3 methods with dispersion span 0.43 eV, or 51% of r²SCAN+rVV10's value.", "zero_point_term_to_add_eV": {"r²SCAN+rVV10": -0.02}}, {"quantity": "reaction energy", "definition": "The energy of the path's end less that of the surface before the step. It's negative where the step releases energy. The product is the minimum in which this path ends, relaxed again from a start with unpaired spins, and may not be the lowest.", "eV": {"r²SCAN+rVV10": 0.37, "HSE06-D3(BJ)": 0.49, "rev-vdW-DF2": 0.65, "RPBE": 0.64}, "agreement": "The slab's 3 methods with dispersion agree on the sign, and span 0.28 eV, or 76% of r²SCAN+rVV10's value. RPBE, without dispersion, has the same sign as r²SCAN+rVV10.", "zero_point_term_to_add_eV": {"r²SCAN+rVV10": 0.0}}, {"quantity": "reaction energy to the lowest product found", "definition": "The same equation's energy, to the lowest product of a separate search over sites and conformers, which was built by rule and relaxed by DFT. No path to that product was calculated. This case's series take this value. Its route or site, before it relaxed: the group's Si atom bridges to a Ge atom of the next dimer along the row, and what it loses takes that dimer's other atom. In it Ge15 is bonded to Ge27, Si146, Ge16 and Ge31; Ge16 is bonded to Cl147, Ge28, Ge32 and Ge15; Si146 is bonded to Cl149, Cl148, Ge11 and Ge15; Cl147 is bonded to Ge16.", "eV": {"r²SCAN+rVV10": 0.02, "HSE06-D3(BJ)": 0.06, "rev-vdW-DF2": 0.11, "RPBE": 0.16}, "agreement": "The slab's 3 methods with dispersion agree on the sign, and span 0.09 eV."}], "rate_constants": {"about": "log₁₀ of rates in s⁻¹ over one saddle at one site, by harmonic transition-state theory. Each takes its method's energies, and r²SCAN+rVV10's quantum vibrations of the atoms that the zero-point terms cover, with those under 50 cm⁻¹ raised to that. The spread is that of the methods with dispersion. It isn't the whole error, since tunnelling, other paths, anharmonic motion and the other atoms' entropy are left out. None is given where a barrier is too low for the theory, or from a molecule that the method binds by under 3kT. They haven't been checked against measurements, and aren't rates of growth or etching.", "tables": [{"of": "From the surface before the step over saddle 1. In HSE06-D3(BJ) and RPBE another saddle or minimum gives a larger rise, so there the step is probably slower.", "rates": [{"celsius": 300, "log10_per_second": {"r²SCAN+rVV10": 2.6, "HSE06-D3(BJ)": 2.4, "rev-vdW-DF2": 3.9, "RPBE": 3.3}, "spread_in_decades": 1.5}, {"celsius": 400, "log10_per_second": {"r²SCAN+rVV10": 4.1, "HSE06-D3(BJ)": 4.0, "rev-vdW-DF2": 5.3, "RPBE": 4.7}, "spread_in_decades": 1.3}, {"celsius": 500, "log10_per_second": {"r²SCAN+rVV10": 5.3, "HSE06-D3(BJ)": 5.2, "rev-vdW-DF2": 6.3, "RPBE": 5.8}, "spread_in_decades": 1.1}]}, {"of": "Backwards from the path's end over saddle 1. In HSE06-D3(BJ) and RPBE another saddle or minimum gives a larger rise, so there the step is probably slower.", "rates": [{"celsius": 300, "log10_per_second": {"r²SCAN+rVV10": 5.8, "HSE06-D3(BJ)": 6.7, "rev-vdW-DF2": 9.6, "RPBE": 8.9}, "spread_in_decades": 3.8}, {"celsius": 400, "log10_per_second": {"r²SCAN+rVV10": 6.9, "HSE06-D3(BJ)": 7.7, "rev-vdW-DF2": 10.1, "RPBE": 9.6}, "spread_in_decades": 3.2}, {"celsius": 500, "log10_per_second": {"r²SCAN+rVV10": 7.7, "HSE06-D3(BJ)": 8.4, "rev-vdW-DF2": 10.5, "RPBE": 10.0}, "spread_in_decades": 2.8}]}]}, "notes": ["The first search's path had its top at +1.21 eV from the surface before the step in r²SCAN+rVV10, and a saddle at which none of the step's bonds was clearly changing. So the search was repeated from another seed. That gave a path whose saddles and end reach +1.24 eV, and whose last energy, with any further reactions, is +0.27 eV. It was less sound or not clearly better, so this record gives the first. The first's last energy is +0.37 eV.", "HSE06-D3(BJ)'s values are less sure, since the program warned of saddle 2 (dispersion reference change)."], "states": {"about": "All of these are r²SCAN+rVV10's, unless a key names another method. An atom's number is its place in the cell, and a bonded neighbour is any atom within about 1.3 times the sum of the covalent radii, which at a saddle can be a mere contact. Energies count from the surface before the step, with any arriving gas far away. An imaginary wavenumber is from DFT's curvature along a direction that the optimiser's model gave, so its size is a lower limit. Bader's charges are left out where their basins were doubtful, and on a slab with covalent bonds between like atoms, where their signs can mislead. Löwdin's are on another scale, and are too positive by the electrons that their orbitals miss, as their mean shows. Atoms' moments are Hirshfeld's. A slab's gap and edges are those of the whole thin slab at its k-points, surface states and underside included, so they aren't the material's own. Those points omit Γ, so they can overstate even the slab's gap, and serve only to compare states. The dipole is the whole cell's, and is positive where its positive end is on top.", "in_order": [{"state": "the surface before the step", "is": "a minimum", "energy_eV": 0.0, "lengths_Å": {"Cl149–Ge15": 4.22, "Si146–Ge7": 4.88, "Si146–Cl149": 2.04}, "bonded_neighbours_Å": {"Ge7": "Ge19 2.44, Ge23 2.44, Ge8 2.53", "Ge15": "Ge27 2.44, Ge31 2.44, Ge16 2.53", "Si146": "Cl148 2.04, Cl149 2.04, Cl147 2.06, Ge11 2.35", "Cl149": "Si146 2.04"}, "loewdin_charges_e": {"Ge7": 0.21, "Ge15": 0.21, "Si146": 0.95, "Cl149": -0.2, "mean of all atoms": 0.03}, "gap_eV": {"r²SCAN+rVV10": 0.77, "HSE06-D3(BJ)": 1.13}, "band_edges_from_the_vacuum_eV": {"r²SCAN+rVV10": {"highest_filled": -5.36, "lowest_empty": -4.6}, "HSE06-D3(BJ)": {"highest_filled": -5.48, "lowest_empty": -4.36}}, "dipole_e_Å": -0.42}, {"state": "the path's start", "is": "a minimum", "energy_eV": 0.0, "lengths_Å": {"Cl149–Ge15": 4.28, "Si146–Ge7": 4.86, "Si146–Cl149": 2.04}}, {"state": "saddle 1", "is": "a saddle", "energy_eV": 1.21, "lengths_Å": {"Cl149–Ge15": 2.23, "Si146–Ge7": 4.56, "Si146–Cl149": 3.82}, "angles_deg": {"Si146–Cl149–Ge15": 98, "Cl149–Si146–Ge7": 150}, "imaginary_wavenumber_per_cm": 28, "bonded_neighbours_Å": {"Ge7": "Ge19 2.44, Ge23 2.46, Ge8 2.52", "Ge15": "Cl149 2.23, Ge27 2.46, Ge31 2.49, Ge16 2.58", "Si146": "Cl148 2.02, Cl147 2.03, Ge11 2.32", "Cl149": "Ge15 2.23"}, "loewdin_charges_e": {"Ge7": 0.2, "Ge15": 0.28, "Si146": 0.84, "Cl149": -0.3, "mean of all atoms": 0.03}, "gap_eV": {"r²SCAN+rVV10": 0.71, "HSE06-D3(BJ)": 1.05}, "dipole_e_Å": -0.23}, {"state": "intermediate 1", "is": "a minimum", "energy_eV": 1.01, "lengths_Å": {"Cl149–Ge15": 2.21, "Si146–Ge7": 3.51, "Si146–Cl149": 5.31}, "other_bonds_since_the_reactants": "Ge23–Si146 formed"}, {"state": "saddle 2", "is": "a saddle", "energy_eV": 1.16, "lengths_Å": {"Cl149–Ge15": 2.2, "Si146–Ge7": 2.87, "Si146–Cl149": 5.77}, "angles_deg": {"Si146–Cl149–Ge15": 84, "Cl149–Si146–Ge7": 150}, "imaginary_wavenumber_per_cm": 77, "bonded_neighbours_Å": {"Ge7": "Ge19 2.47, Ge23 2.56, Ge8 2.57, Si146 2.87", "Ge15": "Cl149 2.20, Ge27 2.48, Ge31 2.49, Ge16 2.59", "Si146": "Cl148 2.05, Cl147 2.05, Ge11 2.33, Ge23 2.66, Ge7 2.87", "Cl149": "Ge15 2.20"}, "loewdin_charges_e": {"Ge7": 0.13, "Ge15": 0.29, "Si146": 0.75, "Cl149": -0.28, "mean of all atoms": 0.03}, "gap_eV": {"r²SCAN+rVV10": 0.46, "HSE06-D3(BJ)": 0.75}, "dipole_e_Å": -0.57, "other_bonds_since_the_reactants": "Ge23–Si146 formed"}, {"state": "the path's end", "is": "a minimum", "energy_eV": 0.37, "lengths_Å": {"Cl149–Ge15": 2.19, "Si146–Ge7": 2.46, "Si146–Cl149": 6.05}, "bonded_neighbours_Å": {"Ge7": "Ge23 2.45, Ge8 2.52, Ge19 2.52, Si146 2.46", "Ge15": "Cl149 2.19, Ge31 2.47, Ge27 2.47, Ge16 2.52", "Si146": "Cl148 2.05, Cl147 2.07, Ge11 2.46, Ge7 2.46", "Cl149": "Ge15 2.19"}, "loewdin_charges_e": {"Ge7": -0.04, "Ge15": 0.32, "Si146": 0.73, "Cl149": -0.26, "mean of all atoms": 0.03}, "moments_muB": {"cell": 0.0, "Ge8": 0.53, "Ge16": -0.53}, "gap_eV": {"r²SCAN+rVV10": 0.63, "HSE06-D3(BJ)": 0.96}, "dipole_e_Å": -0.59}]}, "structures": {"about": "Positions in Å of the reacting groups and the atoms that hold them, with the vacuum along +z. The slab is periodic in its plane, so two bonded atoms may be printed a cell apart. The minima and saddles are r²SCAN+rVV10's.", "the path's start": "Ge7 9.05 3.95 14.97; Ge8 11.44 4.01 15.77; Ge11 8.83 8.00 15.25; Ge15 9.05 12.04 14.97; Ge16 11.44 11.98 15.77; Ge19 8.09 1.86 14.14; Ge23 8.09 6.00 14.04; Ge27 8.09 10.00 14.04; Ge31 8.09 -1.87 14.14; Si146 7.91 8.00 17.41; Cl147 5.85 8.07 17.28; Cl148 8.41 6.30 18.43; Cl149 8.51 9.64 18.47", "saddle 1": "Ge7 9.06 3.90 14.97; Ge8 11.45 3.99 15.77; Ge11 8.91 8.08 15.04; Ge15 8.90 11.98 15.32; Ge16 11.43 11.97 15.84; Ge19 8.08 1.82 14.14; Ge23 8.07 5.95 14.04; Ge27 8.11 10.11 13.93; Ge31 8.11 -1.95 14.19; Si146 7.81 7.76 17.05; Cl147 5.84 8.17 17.32; Cl148 8.44 6.55 18.55; Cl149 7.86 11.57 17.25", "saddle 2": "Ge7 9.05 4.09 14.99; Ge8 11.49 4.00 15.79; Ge11 8.88 8.15 15.27; Ge15 8.89 12.13 15.37; Ge16 11.44 12.01 15.84; Ge19 8.09 1.99 14.12; Ge23 8.12 6.18 13.85; Ge27 8.08 10.17 14.09; Ge31 8.13 -1.85 14.14; Si146 8.11 6.33 16.51; Cl147 6.11 6.15 16.92; Cl148 9.13 5.62 18.13; Cl149 7.83 12.04 17.30", "the path's end": "Ge7 8.81 4.27 15.36; Ge8 11.31 4.03 15.33; Ge11 8.77 7.80 15.36; Ge15 8.82 11.99 15.34; Ge16 11.34 12.03 15.39; Ge19 8.04 2.14 14.26; Ge23 8.18 6.03 13.77; Ge27 8.07 9.92 14.20; Ge31 8.08 -2.01 14.10; Si146 8.16 6.03 16.95; Cl147 6.10 6.06 17.16; Cl148 8.97 6.01 18.83; Cl149 8.01 12.06 17.37"}, "notes_on_the_results": {"doubts": ["A further relaxation, which began with an unpaired electron on each lone dangling bond, lowered the path's end by 0.06 eV in r²SCAN+rVV10, and the values use that form. The way to it wasn't calculated, and any other state with two such bonds may be too high by about as much.", "At saddle 1 none of the step's own bonds is clearly forming or breaking: each is either well beyond a bond's length or little changed by the unstable mode, in which Cl148 moves most. So it's either a very loose saddle or that of another motion on the way, such as a group's turning. Values that rest on it are this path's, and a better path may lie lower."]}, "run_times": ["relaxations with the learned potential PET-MAD and D3(BJ) (149 atoms): 39 s on 8 vCPUs (Intel Xeon).", "r²SCAN+rVV10 relaxation in our DFT code, with the learned potential PET-MAD choosing the steps, 14 runs (149 to 151 atoms): 158 to 965 s each on 16 vCPUs (AMD EPYC, Intel Xeon).", "r²SCAN+rVV10 single point in our DFT code, with a search for lower electronic states, 18 runs (149 atoms): 244 to 1,418 s each on 16 vCPUs (AMD EPYC, AMD EPYC 9755, AMD EPYC 9R45, Intel Xeon, Intel Xeon 6975P-C, Intel Xeon Platinum 8488C).", "search for the step's paths with the learned potential PET-MAD and D3(BJ), 2 runs (149 atoms): 2,559 to 5,847 s each on 16 vCPUs (AMD EPYC).", "r²SCAN+rVV10 search for saddles and their ends in our DFT code, with the learned potential PET-MAD choosing the steps, 2 runs (149 atoms): 5,122 to 7,173 s each on 16 vCPUs (AMD EPYC).", "rev-vdW-DF2 single point in our DFT code, with a search for lower electronic states, 2 runs (149 atoms): 182 to 254 s each on 16 vCPUs (AMD EPYC, Intel Xeon 6975P-C).", "RPBE single point in our DFT code, with a search for lower electronic states, 2 runs (149 atoms): 177 to 251 s each on 16 vCPUs (AMD EPYC, Intel Xeon 6975P-C).", "HSE06-D3(BJ) single point in our DFT code, with a search for lower electronic states, 2 runs (149 atoms): 38 to 40 s each on one H100.", "rev-vdW-DF2 single points on 3 structures in our DFT code, with a search for lower electronic states (149 atoms): 1,271 s on 16 vCPUs (AMD EPYC).", "RPBE single points on 3 structures in our DFT code, with a search for lower electronic states (149 atoms): 785 s on 16 vCPUs (AMD EPYC).", "HSE06-D3(BJ) single points on 3 structures in our DFT code, with a search for lower electronic states (149 atoms): 115 s on one H100.", "r²SCAN+rVV10 force constants by finite differences in our DFT code, 6 runs (149 atoms): 1,718 to 11,498 s each on 16 vCPUs (AMD EPYC, Intel Xeon).", "rev-vdW-DF2 single points on 2 structures in our DFT code, with a search for lower electronic states (149 atoms): 369 s on 16 vCPUs (AMD EPYC).", "RPBE single points on 2 structures in our DFT code, with a search for lower electronic states (149 atoms): 592 s on 16 vCPUs (Intel Xeon).", "HSE06-D3(BJ) single points on 2 structures in our DFT code, with a search for lower electronic states (149 atoms): 76 s on one H100.", "search for the lowest product with the learned potential PET-MAD and D3(BJ) (149 atoms): 555 s on 16 vCPUs (AMD EPYC)."]}